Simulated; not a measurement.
{"formula": "BaLu2Se4", "space_group": "Pnma", "property": "refractive index and optical absorption", "method": {"name": "r²SCAN+rVV10 by independent particles, moved to HSE06's gap, without excitons, local fields, phonons or spin–orbit coupling", "program": "dft", "known_error": "In our tests on 54 crystals with direct gaps over 1.2 eV, it missed the refractive index measured below the gap by 3% on average, while Abbe numbers were about a quarter too high, and absorption near the edge was often only half the measured."}, "notes": ["The onsets share the error of HSE06's gap. In our tests on 150 semiconductors to which it gave 1 to 4 eV, HSE06 missed the measured gap by 0.3 eV on average, and was up to about 1 eV too narrow in ionic ones.", "The remaining notes are on the crystal's structure and ground state.", "The gap in r²SCAN+rVV10 is typically 20 to 30% too narrow, by our tests."], "caution": "Some of these results are doubtful; see the notes after them.", "structure": {"cell": {"a": 12.615, "b": 4.099, "c": 14.857}, "sites": [["Ba", "4c", 0.2396, 0.25, 0.1661], ["Lu", "4c", 0.0618, 0.25, 0.3914], ["Lu", "4c", 0.0797, 0.25, 0.901], ["Se", "4c", 0.0859, 0.25, 0.5759], ["Se", "4c", 0.2947, 0.25, 0.8426], ["Se", "4c", 0.3761, 0.25, 0.5252], ["Se", "4c", 0.4745, 0.25, 0.2834]], "relaxed_in": "r²SCAN+rVV10", "starting_structure": "a measured one from the Crystallography Open Database"}, "values": {"refractive_index_at_long_wavelengths": 2.5, "electronic_permittivity": 6.25, "refractive_index_at_589_nm": 2.66, "refractive_index_at_589_nm_by_polarisation": {"along a": 2.62, "along b": 2.7, "along c": 2.67}, "birefringence_at_long_wavelengths": 0.052, "birefringence_at_589_nm": 0.073, "abbe_number": null, "onset_of_direct_absorption_at_1_per_μm_eV": 3.0, "onset_above_band_gap_eV": 0.92, "onset_of_direct_absorption_at_10_per_μm_eV": 3.64, "direct_absorption_at_589_nm_per_μm": 0, "efficiency_of_an_ideal_solar_cell_0.5_μm_thick_by_direct_absorption_percent": 5.1}, "ground_state": {"method": "r²SCAN+rVV10", "program": "dft", "energy_above_hull_meV_per_atom": 0, "magnetic_order": "none"}, "notes_on_the_results": {"notes": ["Every transition is moved up by 0.46 eV, which makes the least direct gap 2.08 eV, as in HSE06. That is also its band gap.", "The transition across r²SCAN+rVV10's least direct gap, at Γ, is forbidden or nearly so: its Kane energy 2|p|²/m is under 0.01 eV. The first transition at that point whose mean Kane energy is 1 eV or more lies 0.99 eV higher.", "Direct absorption that is under 1 per μm, but can still matter in a thick piece, begins at the least direct gap of 2.08 eV.", "Some polarisation reaches 1 per μm at 2.86 eV, and at 3.09 eV all of them do, a spread of 0.23 eV. By axis, it is first reached at 3.00 eV along a, 3.09 eV along b and 2.86 eV along c.", "Up to 9 eV, the mean ε₂, smoothed by 0.1 eV, has peaks of 10 at 4.4 eV and 8.2 at 6.8 eV.", "The mean index rises by 0.1496 from 656 to 486 nm, for an Abbe number of 11.1, which doesn't count, since the crystal absorbs at or near those wavelengths.", "Sunlight (AM1.5G) offers 13.0 mA/cm² above the band gap of 2.08 eV, of which a film 500 nm thick on a mirror, with no reflection at its front, absorbs 3.2. With only the radiative loss of a perfect absorber with that gap, a film's efficiency would be 5.1%.", "Spin–orbit coupling, which is left out, narrows the least direct gap by 0.12 eV, and may move the onsets by as much."]}, "run_times": {"this_property": ["HSE06 single point with band energies (28 atoms, 12 k-points, bands at 2 k-points): 88 s on 32 vCPUs (Intel Xeon).", "r²SCAN+rVV10 single point with independent-particle optics (28 atoms, 24 k-points, 445 bands, k·p interpolation between the k-points): 4.4 min on 16 vCPUs (Intel Xeon).", "r²SCAN+rVV10 single point with independent-particle optics (28 atoms, 24 k-points, 1 k-point for the optics, 111 empty bands): 42 s on 16 vCPUs (AMD EPYC).", "Together these used 2.1 vCPU-hours."]}}